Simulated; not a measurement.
{"formula": "K5Y2Si4O13F", "space_group": "P2_1/m", "property": "point defect", "of": {"defect": "S on F's site"}, "method": {"name": "r²SCAN supercell at one k-point, searched from several starting structures in PBEsol, relaxed in VASP, given its energies by single points in our DFT code, corrected for its size, and set against HSE06's band edges", "program": "VASP 6.6.1 for the supercells' structures, with our DFT code for their energies, our DFT code for the band edges and the permittivity, and pydefect 0.10.1 for the correction", "known_error": "Twenty-four acceptors' levels were 0.26 eV from measured ones on average, and mostly too deep; formation energies were 0.5 eV off for Schottky and Frenkel pairs, nearly all in halides, and a like calculation of neutral oxygen vacancies was 0.8 eV off. All those tests but the oxygen vacancies' had VASP's energies for the supercells, and not our DFT code's. The cells weren't relaxed again in our DFT code, which would usually change the energies only slightly. A capture's relaxation and emission peak are more sensitive to that."}, "notes": ["Charges from +1 to −1 were calculated, in a supercell of 100 atoms whose images lie 9.2 Å apart. There, at one mean-value k-point, away from Γ, VASP relaxed ten defect structures with PBEsol, and then, with r²SCAN, the best at each charge that the defect held. A relaxation stops, often at its first step in the second functional, once it is predicted to gain under 4 meV more in the first or 8 meV in the second, and that gain is counted. One that runs out of steps may have up to 50 meV left. The size correction (after Kumagai and Oba) uses a static permittivity of 8.1 to 11.4 by axis.", "The remaining notes are on the crystal's structure and ground state.", "The gap in r²SCAN is typically 20 to 30% too narrow, by our tests."], "caution": "Some of these results are doubtful; see the notes after them.", "structure": {"cell": {"a": 7.145, "b": 5.779, "c": 17.972, "beta": 92.45}, "sites": [["K", "2e", 0.0246, 0.25, 0.2502], ["K", "2e", 0.2932, 0.25, 0.6838], ["K", "2e", 0.2984, 0.25, 0.4949], ["K", "2e", 0.6284, 0.25, 0.8049], ["K", "2e", 0.7687, 0.25, 0.0107], ["Y", "2e", 0.0944, 0.25, 0.8691], ["Y", "2e", 0.8303, 0.25, 0.6099], ["Si", "2e", 0.2129, 0.25, 0.0766], ["Si", "2e", 0.4615, 0.25, 0.3261], ["Si", "2e", 0.5836, 0.25, 0.168], ["Si", "2e", 0.8362, 0.25, 0.4166], ["O", "2e", 0.1806, 0.25, 0.9865], ["O", "2e", 0.431, 0.25, 0.2343], ["O", "2e", 0.446, 0.25, 0.0917], ["O", "2e", 0.6891, 0.25, 0.3413], ["O", "2e", 0.7195, 0.25, 0.4921], ["O", "4f", 0.0441, 0.5161, 0.5929], ["O", "4f", 0.1268, 0.0179, 0.1126], ["O", "4f", 0.2931, 0.5173, 0.8283], ["O", "4f", 0.3739, 0.0146, 0.3558], ["F", "2e", 0.9592, 0.25, 0.742]], "relaxed_in": "r²SCAN", "starting_structure": "a calculated one from the Materials Project"}, "values": {"host_band_gap_eV": 6.17, "stable_charges": null, "transition_levels": [{"charges": "+1/0", "above_valence_band_eV": null, "below_conduction_band_eV": null}, {"charges": "0/-1", "above_valence_band_eV": null, "below_conduction_band_eV": null}], "formation_energy_with_fermi_level_at_valence_band_top_eV": {"+1": null, "0": 1.89, "-1": 3.91}, "formation_energy_with_fermi_level_in_mid_gap_eV": 0.82, "growth_for_these_energies": {"favours_the_defect": "most", "chemical_potentials_from_elements_at_0_K_eV": {"S": -0.31, "F": -4.14}, "in_equilibrium_with": ["solid K₃YSi₂O₇ (structure by analogy)", "solid K₉Y₃Si₁₂O₃₂F₂ from the Materials Project", "solid K₂SO₄ from the Materials Project", "solid KYS₂ from the Materials Project", "solid Y₂Si₂O₇ from the Materials Project"]}, "unpaired_electrons": {"+1": null, "0": null, "-1": null}, "capture_of_a_carrier": {"charge_before": 0, "captures": "electron", "zero_phonon_line_eV": 4.15, "relaxation_energy_eV": 0.95, "mean_phonon_energy_meV": 56, "huang_rhys_factor": null, "classical_barrier_to_nonradiative_capture_eV": null, "emission_peak_if_radiative_eV": 3.2, "emission_width_at_300_K_eV": 0.61}}, "ground_state": {"method": "r²SCAN", "program": "our DFT code", "energy_above_hull_meV_per_atom": 0, "magnetic_order": "none"}, "notes_on_the_results": {"notes": ["Aligned by the mean electrostatic potential, HSE06's valence-band top lies 0.78 eV below r²SCAN's, and its conduction-band bottom 0.21 eV above r²SCAN's, whose gap is 5.18 eV with the supercell's settings. Unless it is said below, a deep level stays put while those edges move, so its depth changes by that edge's shift.", "The formation energies and levels are from single points in our DFT code with r²SCAN, at the same k-point, on the structures that VASP relaxed: the perfect cell's and the defect's at charges of +1, 0 and −1. The elements' energies are our DFT code's too, as the chemical potentials are. The structures, the spins, the orbitals that decide which states count and the relaxation that follows a capture are VASP's. So are r²SCAN's own gap and band edges above, and the energy by which the perfect crystal traps a carrier, which therefore compares only roughly with the energies here.", "At a charge of −1, it has 2 Y at 2.63 Å and 4 K at 2.95 to 3.02 Å, where F had 2 Y at 2.44 to 2.51 Å and 4 K at 2.65 to 2.90 Å, and lies 0.3 Å off the site, and one K atom has moved 0.8 Å away from the defect's site. At a charge of 0, with one unpaired electron and 70% of the atoms' spin on one S, it has 2 Y at 2.73 to 2.77 Å, 4 K at 2.99 to 3.10 Å and 2 O at 3.20 Å, where F had 2 Y at 2.44 to 2.51 Å, 4 K at 2.65 to 2.90 Å and 2 O at 3.12 Å, and lies 0.4 Å off the site, and one K atom has moved 0.9 Å away from the defect's site. At a charge of +1, with two unpaired electrons and 46% of the atoms' spin on one S, it has 2 Y at 2.77 Å, 4 K at 3.05 to 3.10 Å and 4 O at 3.12 to 3.24 Å, where F had 2 Y at 2.44 to 2.51 Å, 4 K at 2.65 to 2.90 Å and 4 O at 3.12 to 3.17 Å, and lies 0.3 Å off the site, and one K atom has moved 0.9 Å away from the defect's site.", "At a charge of 0 the defect can capture an electron from the conduction-band bottom, which frees 4.15 eV. The atoms then move, by 2.8 amu^½ Å in mass-weighted distance, and give 0.95 eV to phonons, so the emission peaks at 3.20 eV. Of that relaxation, 0.32 eV is the correction for the cell's size, mostly for the ions' polarisation beyond it. The motion and its forces are only those within the cell. By the forces that set off that motion, the phonons' mean energy is 56 meV. That makes the band 0.54 eV wide at half its height in the cold, and 0.61 eV at 300 K. The classical barrier to capture and the Huang–Rhys factor are too sensitive to the small forces that were left on the initial structure to be given. Any error in HSE06's gap passes into these energies. Stiff modes rule the phonons' mean energy, so a Huang–Rhys factor made from it would be a lower bound. In our tests in GaN, this method's emission peaks were 0.15 to 0.9 eV too low.", "F₂ and O₂ are taken as no richer than at 1000 K and 1 bar, and all else is at 0 K. With the Fermi level less than 2.27 eV below the conduction-band bottom its energy is below zero, so it would form until it had pushed the Fermi level back.", "By this method, the last hole at a charge of +1 is bound hardly more deeply, if at all, than one that traps itself in the perfect crystal, which gains 0.89 eV with its self-interaction avoided. So it may belong or pass to the host, and that charge may not be stable. Each charge's spin was chosen at a k-point that splits degenerate levels, and in PBEsol unless another came close there, so a higher one may be the true one. Only the nearest neighbours are listed, so longer bonds may be left out. HSE06 often makes so wide a gap too narrow, by a few tenths of an eV or, in the widest, by over 2 eV, so levels may lie further from one edge or both than is given, and one just inside the true gap may be missed. The edges' error also passes into the formation energies of charged states, and of those with a shallow or localised carrier.", "At a charge of +1 this S may be lower if it bonds to a chalcogen atom of the host's, which the search didn't try at that charge. So the values that this is likeliest to change aren't given, and the others are for the structures that were found.", "With two or more holes, this defect may have a lower structure than the search found, since the atoms around it can then bond or move in more ways than were tried. So the values that this is likeliest to change aren't given, and the others are for the structures that were found."]}, "run_times": {"this_property": ["Our DFT code, r²SCAN single point (50 atoms, 12 k-points): 25 s on 4 vCPUs (AMD EPYC).", "Our DFT code, HSE06 single point (50 atoms, 8 k-points): 61 s on 32 vCPUs (AMD EPYC).", "Our DFT code, r²SCAN single point with band energies (50 atoms, 24 k-points, bands at 4 k-points): 12 s on 16 vCPUs (AMD EPYC).", "Our DFT code, r²SCAN DFPT Γ-point phonons, permittivity and Born charges with their ground state (50 atoms, 12 k-points, further k-points of its own for the field's response): 2.6 min on 16 vCPUs (AMD EPYC).", "pydefect, finite-size charge corrections, 11 runs: 2 to 3 s each on 4 vCPUs, summing to 23 s.", "Our DFT code, r²SCAN single point, 4 runs (100 atoms, 1 k-point): from 50 s (charged cell) to 2.4 min (spin-polarised) on 4 vCPUs (Intel Xeon), summing to 6.2 min.", "Its runs, timed or not, include those on the perfect crystal, and any on an element, but not those behind its hull of competing phases."]}}